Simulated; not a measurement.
{"material": "amorphous Ta₆₁Si₈Te₃₁ oxide", "family": "optical oxide films and glasses", "design": {"base": "Ta", "second": "Te", "second_percent": 31, "third": "Si", "third_percent": 8, "fourth": null, "fourth_percent": 0}, "nominal_atomic_percent": {"O": 69.74, "Si": 2.42, "Ta": 18.46, "Te": 9.38}, "method": "One cell of this glass, which learned potentials quenched from the melt and DFT then relaxed. One cell's values scatter about the glass's. Springs kept the hot anions from pairing. So fast a quench leaves more disorder than a real glass has, and the composition may really crystallise or unmix. VASP then calculated the cells in r²SCAN+rVV10 at one k-point, without spin. A cell counts as relaxed if no force is over 0.15 eV/Å. A learned potential proposes how the ions follow a strain or a field, and directions in which it slides are pinned. That can leave one cell's modulus a fifth too high. The moduli are Voigt's averages, an upper bound. Neighbours are counted within 1.32 times the cation's usual distance to its three nearest anions, and their means are over the cations. The mean bond length averages each kind of bond's median. The formation energy is from the elements' crystals and molecules, whose runs had their own cutoff and k-meshes, with no correction. The electrons' responses are plain r²SCAN's. The spectrum is of independent electrons on a finer mesh, with the empty bands raised by HSE06's shift. Tauc's line is fitted where α is 30,000 to 200,000 per cm, and no gap is given where it ends well below the cells' lowest transitions. The index is at 633 nm, from ε∞ in a finite field, with that spectrum's dispersion.", "check_against_measurements": {"summary": "Against measurements on dense films and bulk glasses of oxides and oxynitrides, this method's mean error, and its root-mean-square error in a change, were: density 1% low and 5% (45 cases); Young's modulus 18% low and 21% (29 cases); index 1% high and 3% (34 cases); dielectric constant κ 3% low and 37% (76 cases); Tauc gap 13% low and 23% (31 cases, and 1 with no value). Over amorphous materials of all sorts, they were 1% high and 2% for 50 bond lengths, and 1% high and 13% for 53 coordination numbers. No formation energy or thermal conductivity was compared.", "properties": {"density": {"bar": "met", "least_change_taken_as_resolved": "12%"}, "Young's modulus": {"bar": "missed, with an error in a change of 21% (23% among films), against a bar of 11% and 64% for predicting no change", "least_change_taken_as_resolved": "26%"}, "refractive index": {"bar": "missed, with an error in a change of 4.1% among films, against a bar of 3.5% and 19% for predicting no change", "least_change_taken_as_resolved": "7%"}, "dielectric constant κ": {"bar": "missed, with an error in a change of 37% (45% among films), against a bar of 15% and 90% for predicting no change", "least_change_taken_as_resolved": "57%"}, "Tauc gap": {"bar": "missed, with an error in a change of 23%, against a bar of 9% and 39% for predicting no change", "least_change_taken_as_resolved": "26%"}, "mean bond length": {"bar": "missed, with an error in a change of 2.7% among films, against a bar of 2% and 22% for predicting no change", "least_change_taken_as_resolved": "4%"}, "mean coordination number": {"bar": "missed, with an error in a change of 13% (15% among films), against a bar of 10% and 69% for predicting no change", "least_change_taken_as_resolved": "17%"}}}, "atoms_in_the_cell": {"O": 67, "Si": 2, "Ta": 18, "Te": 9}, "density_g_per_cm3": 6.268, "youngs_modulus_gpa": 66.837, "mean_coordination": 4.897, "mean_bond_length_angstrom": 1.923, "formation_energy_ev_per_atom": -2.476, "bulk_modulus_gpa": 46.392, "shear_modulus_gpa": 26.525, "failures": [], "structure_from_the_learned_potential": {"cubic_cell_side_angstrom": 11.347, "positions_angstrom": {"O": [[5.659, 9.742, 6.844], [7.354, 2.626, 7.598], [8.185, 4.783, 5.39], [10.791, 9.187, 1.407], [6.112, 8.187, 2.039], [2.432, 3.353, 2.231], [3.685, 8.677, 5.276], [4.665, 4.804, 1.723], [3.85, 5.896, 9.197], [0.039, 3.745, 6.289], [8.327, 8.372, 0.314], [4.527, 9.875, 0.714], [5.325, 3.685, 8.942], [7.992, 9.829, 2.825], [1.818, 6.816, 9.919], [7.24, 0.85, 4.015], [1.078, 11.163, 1.69], [6.783, 6.113, 0.149], [9.181, 3.688, 2.759], [4.027, 7.034, 0.539], [5.87, 8.431, 10.266], [3.308, 4.441, 7.325], [2.249, 10.798, 10.485], [9.309, 10.895, 8.34], [4.06, 0.954, 8.917], [2.41, 2.195, 5.631], [4.881, 6.859, 6.687], [5.321, 10.116, 3.644], [0.081, 1.072, 6.156], [7.058, 5.686, 2.987], [2.986, 11.103, 6.325], [3.021, 0.405, 3.642], [9.158, 6.38, 9.999], [10.613, 5.543, 4.504], [2.055, 3.061, 9.066], [0.915, 7.391, 5.258], [0.456, 1.478, 3.547], [4.93, 1.925, 6.758], [10.922, 0.324, 11.145], [0.328, 2.813, 0.862], [2.667, 2.015, 0.028], [11.223, 9.115, 10.058], [8.156, 10.199, 5.845], [10.136, 2.308, 8.141], [0.724, 0.714, 8.854], [8.805, 1.582, 10.457], [9.372, 6.665, 2.338], [9.956, 8.71, 4.006], [9.19, 2.27, 5.66], [6.716, 6.16, 8.782], [2.064, 6.001, 2.356], [11.313, 6.66, 0.274], [6.719, 0.163, 8.51], [7.2, 11.013, 0.526], [9.427, 0.697, 2.174], [0.164, 4.95, 9.464], [5.67, 4.392, 6.331], [0.881, 10.146, 4.774], [2.354, 4.834, 4.841], [2.157, 4.67, 11.263], [1.251, 5.914, 7.402], [4.479, 6.454, 3.721], [7.907, 8.568, 8.564], [4.439, 3.444, 4.146], [1.993, 8.54, 0.649], [5.378, 0.703, 2.062], [6.139, 1.853, 10.547]], "Si": [[1.889, 3.259, 0.705], [10.552, 2.378, 6.562]], "Ta": [[0.76, 5.397, 5.644], [11.2, 1.167, 1.737], [2.072, 4.98, 8.939], [8.938, 5.203, 3.581], [1.828, 6.608, 0.594], [2.392, 1.235, 9.669], [7.606, 10.145, 7.627], [6.049, 10.098, 1.815], [7.547, 7.334, 10.115], [0.767, 9.973, 0.056], [3.904, 3.272, 5.993], [5.798, 1.888, 8.613], [9.243, 8.462, 1.956], [3.376, 4.713, 3.102], [5.856, 6.296, 1.714], [1.522, 0.66, 4.894], [5.224, 5.365, 8.034], [10.216, 0.83, 9.318]], "Te": [[5.271, 7.601, 5.005], [11.034, 6.825, 9.647], [4.896, 0.64, 3.898], [8.78, 11.214, 4.055], [4.05, 8.576, 10.746], [7.355, 3.104, 5.746], [7.48, 1.553, 0.472], [3.768, 9.584, 6.998], [11.085, 8.826, 5.476]]}}, "structure_relaxed_by_dft": {"cubic_cell_side_angstrom": 11.36, "positions_angstrom": {"O": [[5.662, 9.598, 6.733], [7.347, 2.668, 7.654], [8.146, 4.717, 5.423], [10.744, 9.19, 1.159], [6.101, 8.187, 2.096], [2.45, 3.422, 2.31], [3.665, 8.592, 5.27], [4.611, 4.844, 1.757], [3.815, 5.917, 9.248], [11.335, 3.67, 6.274], [8.294, 8.322, 0.308], [4.515, 9.854, 0.714], [5.302, 3.669, 9.019], [8.013, 9.823, 2.82], [1.738, 6.815, 9.972], [7.233, 0.8, 4.039], [0.946, 11.178, 1.742], [6.689, 6.133, 0.149], [9.309, 3.687, 2.85], [3.961, 7.104, 0.574], [5.824, 8.413, 10.278], [3.251, 4.436, 7.403], [2.389, 10.769, 10.545], [9.336, 10.859, 8.034], [4.046, 1.049, 9.048], [2.392, 2.177, 5.646], [4.822, 6.822, 6.724], [5.264, 10.139, 3.665], [0.043, 0.992, 6.039], [7.06, 5.614, 2.982], [3.241, 11.161, 6.035], [2.976, 0.52, 3.476], [9.075, 6.274, 10.048], [10.489, 5.696, 4.691], [1.981, 3.104, 9.199], [0.971, 7.375, 5.277], [0.453, 1.543, 3.528], [4.916, 1.925, 6.799], [0.185, 0.861, 11.029], [0.319, 3.117, 0.994], [2.627, 2.068, 0.141], [11.017, 10.02, 9.955], [8.122, 10.06, 5.679], [10.27, 2.062, 8.165], [0.983, 0.586, 8.607], [8.987, 1.029, 10.415], [9.356, 6.707, 2.426], [10.156, 8.849, 3.856], [9.132, 2.185, 5.736], [6.703, 6.146, 8.778], [2.055, 6.077, 2.404], [11.278, 6.622, 0.383], [6.654, 0.091, 8.327], [7.214, 10.966, 0.572], [9.492, 0.818, 1.814], [0.073, 4.937, 9.552], [5.641, 4.378, 6.389], [1.038, 10.114, 4.824], [2.291, 4.845, 4.906], [2.209, 4.756, 11.312], [1.138, 5.884, 7.479], [4.506, 6.475, 3.752], [7.881, 8.589, 8.623], [4.423, 3.506, 4.22], [1.901, 8.606, 0.554], [5.388, 0.681, 2.07], [6.418, 1.746, 10.472]], "Si": [[1.918, 3.364, 0.773], [10.54, 2.27, 6.582]], "Ta": [[0.683, 5.365, 5.727], [11.243, 1.393, 1.713], [2.06, 4.995, 9.014], [8.921, 5.196, 3.64], [1.833, 6.664, 0.644], [2.336, 1.237, 9.777], [7.67, 10.123, 7.574], [6.016, 10.109, 1.838], [7.477, 7.322, 10.129], [0.804, 10.186, 0.117], [3.882, 3.269, 6.057], [5.809, 1.87, 8.678], [9.262, 8.479, 1.92], [3.366, 4.78, 3.197], [5.828, 6.302, 1.762], [1.54, 0.67, 4.847], [5.191, 5.331, 8.083], [10.494, 0.491, 9.277]], "Te": [[5.29, 7.587, 5.086], [10.928, 6.714, 9.824], [4.822, 0.651, 3.876], [8.718, 11.123, 4.156], [4.011, 8.608, 10.739], [7.328, 3.045, 5.799], [7.766, 1.413, 0.424], [3.781, 9.639, 6.896], [11.179, 8.819, 5.409]]}}, "run_times": ["melt and quench on the learned potential PET-MAD-S 1.6 (with VASP's single points, to correct its pressure), 6 runs (96 to 99 atoms): 4,066 to 9,352 s each on 4 vCPUs (AMD EPYC, Intel Xeon).", "r²SCAN+rVV10 relaxation in VASP, 6 runs (96 to 99 atoms): 430 to 2,447 s each on 16 vCPUs (AMD EPYC, Intel Xeon).", "r²SCAN response to a field in VASP, 4 runs (96 to 99 atoms): 2,905 to 3,627 s each on 16 vCPUs (AMD EPYC).", "r²SCAN response to a field in VASP (again, by damped steps, as the Born charges had missed their sum rule), 2 runs (96 to 99 atoms): 2,623 to 4,790 s each on 16 vCPUs (AMD EPYC, Intel Xeon).", "r²SCAN+rVV10 force constants in VASP, 4 runs (96 to 99 atoms): 517 to 729 s each on 16 vCPUs (AMD EPYC, Intel Xeon).", "r²SCAN+rVV10 elastic constants in VASP, 6 runs (96 to 99 atoms): 1,337 to 2,616 s each on 16 vCPUs (AMD EPYC, Intel Xeon).", "HSE06 levels in VASP, 4 runs (96 to 99 atoms): 247 to 307 s each on 16 vCPUs (AMD EPYC).", "r²SCAN optical spectrum in VASP, 4 runs (96 to 99 atoms): 807 to 936 s each on 16 vCPUs (AMD EPYC)."]}